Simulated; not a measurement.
{"formula": "PdB2O4", "space_group": "I-42d", "property": "point defect", "of": {"defect": "Be on B's site", "site": ["B", "8d", 0.9992, 0.25, 0.125]}, "method": {"name": "r²SCAN supercell at one k-point, searched from several starting structures in PBEsol, corrected for its size, and set against HSE06's band edges", "program": "VASP 6.6.1, with our DFT code for the band edges and the permittivity, and pydefect 0.10.1 for the correction", "known_error": "Twenty-four acceptors' levels were 0.26 eV from measured ones on average, and mostly too deep, and localised holes were up to 0.8 eV too deep; formation energies were 0.5 eV off for Schottky and Frenkel pairs, nearly all in halides, and a like calculation of neutral oxygen vacancies was 0.8 eV off."}, "notes": ["Charges from +1 to −1 were calculated, in a supercell of 126 atoms whose images lie 11.7 Å apart. There, at one mean-value k-point, away from Γ, VASP relaxed nine defect structures with PBEsol, and then, with r²SCAN, the best at each charge that the defect held. A relaxation stops, often at its first step in the second functional, once it is predicted to gain under 4 meV more in the first or 8 meV in the second, and that gain is counted. One that runs out of steps may have up to 50 meV left. The size correction (after Kumagai and Oba) uses a static permittivity of 6.3 to 6.5 by axis. Of two sites it is on the one that is lowest at a charge of −1, by 0.26 eV in PBEsol. Its other charges were started only there, and on another site its levels may differ.", "Only the nearest neighbours are listed, so longer bonds may be left out. In such a compound of Pd, HSE06's gap may be too wide as well as too narrow, and the levels' depths err with it. The edges' error also passes into the formation energies of charged states, and of those with a shallow or localised carrier.", "The remaining notes are on the crystal's structure and ground state.", "In our tests on compounds of Rh, Ir, Pd, Pt or Au with oxygen or a halogen, the gap in r²SCAN was typically 30 to 50% narrower than HSE06's, which may itself be too wide."], "caution": "Some of these results are doubtful; see the notes after them.", "values": {"host_band_gap_eV": 2.92, "stable_charges": [0, -1], "further_charges_may_be_stable": true, "transition_levels": [{"charges": "0/-1", "above_valence_band_eV": 0.85, "below_conduction_band_eV": 2.08, "kind": "hole localised at the defect"}], "formation_energy_with_fermi_level_at_valence_band_top_eV": {"0": 1.58, "-1": 2.42}, "formation_energy_with_fermi_level_in_mid_gap_eV": 0.96, "growth_for_these_energies": {"favours_the_defect": "most", "chemical_potentials_from_elements_at_0_K_eV": {"Be": -5.05, "B": -4.74}, "in_equilibrium_with": ["O₂ gas at 1000 K and 1 bar", "solid PdO from the Materials Project", "solid BeB₂O₄ from our own calculations"]}, "unpaired_electrons": {"0": 1, "-1": 0}}, "structure": {"cell": {"a": 11.685, "c": 5.709}, "sites": [["Pd", "4a", 0, 0, 0], ["Pd", "8d", 0.4196, 0.25, 0.125], ["B", "8d", 0.9992, 0.25, 0.125], ["B", "16e", 0.1483, 0.6846, 0.4465], ["O", "8d", 0.2487, 0.25, 0.125], ["O", "8d", 0.5893, 0.25, 0.125], ["O", "16e", 0.0698, 0.6625, 0.248], ["O", "16e", 0.0736, 0.1872, 0.2913]], "relaxed_in": "r²SCAN", "starting_structure": "a measured one from the Crystallography Open Database"}, "ground_state": {"method": "r²SCAN", "program": "our DFT code", "energy_above_hull_meV_per_atom": 0, "magnetic_order": "none"}, "notes_on_the_results": {"notes": ["Aligned by the mean electrostatic potential, HSE06's valence-band top lies 1.04 eV below r²SCAN's, and its conduction-band bottom 0.71 eV above r²SCAN's, whose gap is 1.18 eV with the supercell's settings. Unless it is said below, a deep level stays put while those edges move, so its depth changes by that edge's shift.", "At the level (0/−1) the hole is localised on and around one Pd (one with 4 O neighbours). Its energy is taken from the orbital that it empties, in the distorted cell with that orbital filled, since r²SCAN would spread it out, and moves with the valence-band top from r²SCAN to HSE06. In our tests holes that spread this far over their neighbours came out 0.2 to 0.3 eV too deep in a cell of the usual size. It isn't known whether the defect can turn positive, since no starting structure put a second hole into the first one's distortion.", "At a charge of −1, it has 4 O at 1.60 Å, where B had 4 O at 1.48 Å. At a charge of 0 the defect has the localised hole. 34% of its orbital is on one Pd, with 21% in all on two O and 29% in all on three more Pd, up to 5.7 Å away. The first Pd's 4 bonds to O, of 1.99 to 2.06 Å, shorten by 0.01 Å.", "The following capture's numbers are only for information, and aren't settled, since the carrier is loosely trapped, and in GaN such a one's emission came out 0.8 eV too low. At a charge of 0 the defect can capture an electron from the conduction-band bottom, which frees 2.08 eV. The atoms then move, by 0.5 amu^½ Å in mass-weighted distance, and give 0.25 eV to phonons, so the emission peaks at 1.83 eV. Of that relaxation, 0.14 eV is the correction for the cell's size, mostly for the ions' polarisation beyond it. The motion and its forces are only those within the cell. By the forces that set off that motion, the phonons' mean energy is 119 meV, and so the Huang–Rhys factor is 2.1. That makes the band 0.40 eV wide at half its height in the cold, and 0.41 eV at 300 K. The two states' parabolas cross 3.4 eV up, which is the classical barrier to capture without light. Any error in HSE06's gap passes into these energies.", "O₂ is taken as no richer than at 1000 K and 1 bar, and all else is at 0 K. With the Fermi level less than 0.50 eV below the conduction-band bottom its energy is below zero, so it would form until it had pushed the Fermi level back."]}, "run_times": {"this_property": ["Our DFT code, r²SCAN single point (42 atoms, 24 k-points): 22 s on 4 vCPUs (Intel Xeon).", "Our DFT code, HSE06 single point with band energies (42 atoms, 45 k-points, bands at 2 k-points): 4.4 min on 16 vCPUs (Intel Xeon).", "Our DFT code, r²SCAN single point with band energies (42 atoms, 45 k-points, bands at 4 k-points): 27 s on 4 vCPUs (Intel Xeon).", "Our DFT code, r²SCAN DFPT Γ-point phonons, permittivity and Born charges with their ground state (42 atoms, 81 k-points, further k-points of its own for the field's response): 5.7 min on 16 vCPUs (AMD EPYC).", "pydefect, finite-size charge corrections, 16 runs: 2 to 5 s each on 4 vCPUs, summing to 47 s.", "Its runs, timed or not, include those on the perfect crystal, and any on an element, but not those behind its hull of competing phases."]}}